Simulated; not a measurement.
{"formula": "Ba2Cu2NiF12", "space_group": "P-1", "property": "dielectric response", "method": {"name": "r²SCAN+U (U = 2.4 eV on Ni) finite displacements for the vibrations and the Born charges, by forces and Berry phases, and HSE06 perturbation theory for the electronic permittivity, at 0 K, in its magnetic order", "program": "dft", "known_error": "In our tests of this method on magnetic insulators in which HSE06 gave a value, most of them with a U, the electronic permittivity was typically 5% from the measured one (12 crystals, whose mean errors reached 10%), and the static one typically 7% (15, many measured at room temperature, whose mean errors reached 21%)."}, "notes": ["Perturbation theory here doesn't take r²SCAN with spin, so the electronic permittivity is HSE06's, on the same structure.", "The indices and the reflectance, at normal incidence, hold well below the gap and above the vibrations, and the polarisability is by Clausius and Mossotti's relation. A single permittivity is a mean over directions, and the single index and the reflectance follow from the mean electronic permittivity. The principal indices are listed lowest first, and the birefringence is their spread.", "Tensors have x along a and y in the plane of a and b, and a Born tensor is that of the atom at its site's listed position, with a row for each direction of the field. An element's sites are numbered in the structure's order.", "The listed frequencies are harmonic, at Γ and transverse, with each degenerate set given once. Stability away from Γ wasn't calculated.", "The remaining notes are on the crystal's structure and ground state.", "r²SCAN+U can choose the wrong magnetic order, or give one to a crystal that really has none."], "caution": "Some of these results are doubtful; see the notes after them.", "values": {"static_permittivity": 9.19, "electronic_permittivity": 3.28, "ionic_permittivity": 5.9, "refractive_index": 1.81, "principal_refractive_indices": [1.693, 1.832, 1.906], "birefringence": 0.212, "reflectance_below_the_gap": 0.083, "electronic_polarisability_Å3_per_formula_unit": 23.1, "static_permittivity_tensor": [[10.1, -0.37, -0.22], [-0.37, 8.35, -1.41], [-0.22, -1.41, 9.11]], "electronic_permittivity_tensor": [[3.48, 0.09, -0.11], [0.09, 3.05, -0.29], [-0.11, -0.29, 3.33]], "born_charges_e": [{"site": "Ba", "mean": 2.79, "tensor": [[2.73, 0.04, 0.04], [0.12, 2.96, 0.11], [-0.01, 0.01, 2.69]]}, {"site": "Cu", "mean": 2.39, "tensor": [[1.64, 0.12, -0.15], [-0.26, 2.79, -0.4], [0.48, -0.82, 2.75]]}, {"site": "Ni", "mean": 1.99, "tensor": [[1.99, 0.39, -0.01], [0.03, 2.38, 0.1], [0.2, -0.39, 1.62]]}, {"site": "F1", "mean": -1.27, "tensor": [[-1.1, -0.12, -0.27], [-0.14, -1.65, 0.09], [-0.14, 0.14, -1.05]]}, {"site": "F2", "mean": -0.75, "tensor": [[-0.98, 0.28, 0.08], [0.06, -0.71, -0.03], [0.03, 0.03, -0.54]]}, {"site": "F3", "mean": -1.56, "tensor": [[-1.38, -0.07, 0.21], [0.28, -1.46, 0.82], [-0.33, 1.27, -1.82]]}, {"site": "F4", "mean": -1.0, "tensor": [[-0.81, 0.05, -0.01], [0.01, -1.09, -0.19], [-0.05, -0.33, -1.12]]}, {"site": "F5", "mean": -0.55, "tensor": [[-0.34, -0.26, 0.1], [0.19, -0.82, 0.01], [-0.1, 0.15, -0.5]]}, {"site": "F6", "mean": -1.05, "tensor": [[-0.75, -0.24, 0.01], [-0.28, -1.22, -0.47], [0.02, -0.24, -1.2]]}], "infrared_active_frequencies_cm-1": [84, 87, 122, 127, 144, 167, 180, 186, 212, 224, 240, 251, 260, 289, 317, 321, 349, 356, 383, 452, 463, 499, 513, 525], "permittivity_that_each_adds": [1.63, 0.97, 0.69, 0.4, 0.06, 0.14, 0.12, 0.02, 0.1, 0.08, 0.06, 0.37, 0.1, 0.07, 0.12, 0.05, 0.25, 0.16, 0.07, 0.17, 0.07, 0.06, 0.04, 0.12], "other_optical_frequencies_cm-1": [79, 85, 99, 114, 127, 143, 162, 177, 192, 198, 202, 253, 260, 273, 294, 304, 331, 339, 375, 399, 471, 475, 510, 531], "highest_polar_longitudinal_frequency_cm-1": 574}, "structure": {"cell": {"a": 5.253, "b": 6.838, "c": 7.458, "alpha": 63.53, "beta": 70.82, "gamma": 73.84}, "sites": [["Ba", "2i", 0.2061, 0.2951, 0.251], ["Cu", "2i", 0.4381, 0.7214, 0.3414], ["Ni", "1a", 0, 0, 0], ["F", "2i", 0.0543, 0.7105, -0.0007], ["F", "2i", 0.1106, 0.8832, 0.2656], ["F", "2i", 0.2537, 0.4665, 0.5414], ["F", "2i", 0.3267, 0.84, 0.5426], ["F", "2i", 0.3798, 0.0358, 0.8364], ["F", "2i", 0.4737, 0.4043, 0.851]], "relaxed_in": "r²SCAN+U (U = 2.4 eV on Ni)", "starting_structure": "a guess, made by putting other elements into another crystal's structure, and relaxing or resizing it with learned potentials"}, "ground_state": {"method": "r²SCAN+U", "program": "dft", "energy_above_hull_meV_per_atom": 0, "magnetic_order": "ferrimagnetic", "kind_of_order_is_decided_in_this_method": false}, "notes_on_the_results": {"notes": ["Of the 5.90 that the ions add to the mean permittivity, 1.63 comes from the vibration at 84 cm⁻¹ (kinetic energy 55% Ba, 29% F and 11% Cu), 0.97 from that at 87 cm⁻¹ (53% Ba, 26% F and 12% Cu) and 0.69 from that at 122 cm⁻¹ (51% F and 37% Ba). The polar vibrations' mean frequency, weighted by what each adds and taken over inverse squares, is 113 cm⁻¹.", "The lowest optical vibration's kinetic energy is 96% Ba, and the highest one's 67% F and 33% Cu.", "Where the gap without exact exchange is narrow or closed, as it is here, HSE06's electronic permittivity can be far off.", "The structure's symmetry forbids piezoelectricity.", "For comparison, the crystal was relaxed again and calculated wholly in PBEsol, with a U of 7 eV on Cu and 6.2 eV on Ni. Its volume there is 0.5% smaller. Its gap on the k-mesh is then 0.48 eV. That gives a mean electronic permittivity of 4.94 and a static one of 11.6, with the lowest vibration at 75 cm⁻¹. That relaxation, and any run in PBEsol with phonons or Berry phases, count in this record's times, but not in its values.", "The remaining notes are on the crystal's structure and ground state.", "The magnetic order is undecided, since the lowest states are too close to rank with confidence.", "The gap depends on the order: in r²SCAN+U and on the same k-points, another state, with opposed spins and no net moment, has a gap that is 0.08 eV wider.", "The crystal has moments on Cu, which has no U, and in our tests on such compounds the gap in r²SCAN+U was typically a third of HSE06's."]}, "run_times": {"this_property": ["r²SCAN+U finite-difference Γ-point phonons with their ground state (17 atoms, 175 k-points, spin-polarised): 16 min on 16 vCPUs (AMD EPYC).", "r²SCAN+U single point with Berry-phase polarisation, 52 runs (17 atoms, 210 k-points, spin-polarised): 29 to 61 s each on 16 vCPUs (AMD EPYC), summing to 41 min.", "HSE06 single point (17 atoms, 36 k-points, spin-polarised): 5.7 min on 16 vCPUs (AMD EPYC).", "HSE06 DFPT permittivity and Born charges with their ground state (17 atoms, 36 k-points, further k-points of its own for the field's response, spin-polarised): 14 min on 32 vCPUs (AMD EPYC).", "PBEsol+U single point, 8 runs (17 atoms, spin-polarised): from 11 s (36 k-points, light settings) to 47 s (45 k-points) on 4 vCPUs (AMD EPYC), summing to 3.4 min.", "PBEsol+U single point, 2 runs (17 atoms, spin-polarised): 24 s (175 k-points) and 35 s (256 k-points) on 16 vCPUs (AMD EPYC).", "PBEsol+U search for the lowest filling of the orbitals, 2 runs (17 atoms, 12 k-points, spin-polarised, light settings): 12 to 16 s each on 4 vCPUs (AMD EPYC).", "PBEsol+U relaxation (17 atoms, 96 k-points, spin-polarised, 6 steps): 27 s on 16 vCPUs (AMD EPYC).", "PBEsol+U single point with band energies, 2 runs (17 atoms, 175 k-points, spin-polarised): 25 s (bands at 36 k-points) and 47 s (bands at 318 k-points) on 16 vCPUs (AMD EPYC).", "PBEsol+U DFPT Γ-point phonons, permittivity and Born charges with their ground state (17 atoms, 175 k-points, further k-points of its own for the field's response, spin-polarised): 6.7 min on 16 vCPUs (AMD EPYC).", "Together these used 27 vCPU-hours."]}}